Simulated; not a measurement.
{"formula": "Fr2RbEuF6", "space_group": "Fm-3m", "property": "band gap", "method": {"name": "HSE06, without phonons or spin–orbit coupling", "program": "dft", "known_error": "We have no test on trivalent europium, whose empty 4f level may set the gap, and in our tests on three chalcogenides of divalent europium, whose gaps start from 4f levels, HSE06 was 1 to 1.5 eV narrower than the measured gap."}, "notes": ["The least direct gap is taken within one spin.", "Spin–orbit coupling, which is left out, splits a partly filled f shell, and may change this gap markedly.", "The remaining notes are on the crystal's structure and ground state.", "Nearly all the compounds of Fr from which the hull is built are copies of like elements' compounds, so a missing competing phase is likelier than usual.", "r²SCAN puts Eu's filled 4f levels too high, which narrows the gap of a compound of divalent Eu or closes it, and its volume can be 5% too small. It also binds trivalent Eu too weakly, by about 0.6 eV for each Eu atom beyond its usual error, in our test against measurement.", "r²SCAN can choose the wrong magnetic order, or give one to a crystal that really has none."], "caution": "The crystal's structure or ground state is in some doubt; see the notes after the results.", "structure": {"cell": {"a": 9.804}, "sites": [["Fr", "8c", 0.25, 0.25, 0.25], ["Rb", "4a", 0, 0, 0], ["Eu", "4b", 0.5, 0.5, 0.5], ["F", "24e", 0.2734, 0, 0]], "relaxed_in": "r²SCAN", "starting_structure": "a guess, made by putting other elements into another crystal's structure, with its cell estimated from like compounds, by learned potentials and a fit to DFT's volumes"}, "values": {"band_gap_eV": 5.28, "gap_type": "indirect, but nearly direct", "valence_top_at": "X", "conduction_bottom_at": "L", "least_direct_gap_eV": 5.3, "least_direct_gap_at": "X", "band_gap_with_spin_orbit_eV": null}, "ground_state": {"method": "r²SCAN", "program": "dft", "energy_above_hull_meV_per_atom": 0, "band_gap_eV": 0.98, "band_gap_with_spin_orbit_eV": 0.87, "magnetic_order": "ferromagnetic", "kind_of_order_is_decided_in_this_method": false}, "notes_on_the_results": {"notes": ["Both edges belong to the majority spin.", "HSE06 with spin–orbit coupling isn't set up here for magnets. The change that the coupling makes in r²SCAN would leave a gap of 5.17 eV, but what it does to this partly filled shell there needn't hold in HSE06.", "The remaining notes are on the crystal's structure and ground state.", "Its Eu has a moment of about 6 μB, which marks it as trivalent, or nearly so. The real trivalent ion has no moment in its ground state, since its orbital moment, which is left out here, cancels its spin. r²SCAN also puts its one empty majority-spin 4f level at or just above the Fermi level, which closes any real gap or makes it far too narrow.", "The magnetic order is undecided, since the lowest states are too close to rank with confidence.", "A distortion to a lower symmetry strains the crystal by up to 0.5% and shifts atoms by up to 0.08 Å, which is averaged out in the structure that is given."]}, "run_times": {"this_property": ["HSE06 single point with band energies (10 atoms, 3×3×3 k-mesh, bands at 6 k-points, spin-polarised): 50 s on 16 vCPUs (Intel Xeon)."]}}